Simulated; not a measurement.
{"formula": "SbBO3", "space_group": "Cc", "property": "Mössbauer parameters", "of": {"nucleus": "121Sb"}, "method": {"name": "r²SCAN+rVV10", "program": "dft", "known_error": "In our tests its isomer shifts missed 16 measured ones by 0.5 mm/s on average, and its quadrupole couplings missed 83 measured ones of various elements, three of them Sb's, by 10% in the median."}, "notes": ["The parameters are for atoms at rest. Velocities are for the γ ray of 37.13 keV. The coupling is eQVzz, for the ground level's tabulated quadrupole moment Q of −543 mb (Stone, IAEA, INDC(NDS)-0833, 2021).", "The isomer shift is against InSb, from the density at the nucleus by a straight line that is fitted to the measured shifts of 16 sites. In our tests that line put InSb itself at +0.47 mm/s, and not at zero. How well it ranks similar crystals hasn't been tested.", "Spin–orbit coupling is left out, which can move the gradients at and beside Sb. In our tests it moved some heavy elements' by next to nothing, and Bi's in Bi₂Se₃ by over half.", "The remaining notes are on the crystal's structure and ground state.", "The gap in r²SCAN+rVV10 is typically 20 to 30% too narrow, by our tests."], "structure": {"cell": {"a": 4.904, "b": 8.783, "c": 6.389, "beta": 96.12}, "sites": [["Sb", "4a", 0, 0.1587, 0], ["B", "4a", 0.0065, 0.473, 0.8324], ["O", "4a", 0.0665, 0.3219, 0.7949], ["O", "4a", 0.1972, 0.4188, 0.2935], ["O", "4a", 0.2555, 0.0073, 0.894]], "relaxed_in": "r²SCAN+rVV10", "starting_structure": "a calculated one from the Alexandria database"}, "values": {"sites": {"Sb": {"isomer_shift_mm_per_s": -5.43, "quadrupole_coupling_mm_per_s": 13.66, "Vzz_1e21_V_per_m2": -31.2, "asymmetry": 0.07, "Vzz_axis": "at 51° to its shortest bond (to O)"}}}, "ground_state": {"method": "r²SCAN+rVV10", "program": "dft", "energy_above_hull_meV_per_atom": 93, "magnetic_order": "none"}, "notes_on_the_results": {"notes": ["By Löwdin's projections, Sb's valence shell holds 1.75 s and 1.70 p electrons, of which the p orbital along the axis of Vzz holds 0.75 electrons, and the two across it 0.47 each on average. These counts move charge from anions to cations, so they compare only between sites with like neighbours, and to about 0.03 electron. In our tests such counts followed large changes of a gradient, but not always those of about 10%. In a few test crystals an s electron was worth about −19 mm/s of shift, and a p electron +1.", "The remaining notes are on the crystal's structure and ground state.", "Another structure of this formula, one built by analogy with a form of BiBO₃, in space group P2_1/c, lies 59 meV per atom below the crystal."]}, "run_times": {"this_property": ["r²SCAN+rVV10 single point with electric field gradients (10 atoms, 320 k-points): 11 s on 16 vCPUs (AMD EPYC).", "r²SCAN+rVV10 single point (10 atoms, 320 k-points): 11 s on 16 vCPUs (AMD EPYC).", "Together these used 5.9 vCPU-minutes."]}}